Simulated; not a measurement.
{"formula": "Zr2S", "space_group": "P-3m1", "property": "band gap", "method": {"name": "HSE06, without phonons or spin–orbit coupling", "program": "dft", "known_error": "In our tests HSE06 closed several narrow gaps, of up to 0.3 eV, and an optical one of 0.75 eV. A zero can also be false where the real crystal has a lower symmetry."}, "notes": ["The calculation keeps the crystal's symmetry, so it could miss a gap that needs orbitals or charges to order, or atoms to pair."], "caution": "The crystal's structure or ground state is in some doubt; see the notes after the results.", "values": {"band_gap_eV": 0.0}, "structure": {"cell": {"a": 3.529, "c": 5.655}, "sites": [["Zr", "2d", "1/3", "2/3", 0.2816], ["S", "1a", 0, 0, 0]], "relaxed_in": "r²SCAN", "starting_structure": "a calculated one from the Open Quantum Materials Database"}, "ground_state": {"method": "r²SCAN", "program": "dft", "energy_above_hull_meV_per_atom": 6, "band_gap_eV": 0.0, "magnetic_order": "none"}, "notes_on_the_results": {"notes": ["The remaining notes are on the crystal's structure and ground state.", "The crystal lies 6 meV per atom above another structure of this formula, one from the Materials Project in space group Pnnm."]}, "run_times": {"this_property": ["HSE06 single point with band energies (3 atoms, 288 k-points, bands at 7 k-points): 12 s on 16 vCPUs (AMD EPYC)."]}}